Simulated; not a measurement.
{"formula": "SbO2H5Cl6", "space_group": "C2/c", "property": "spin–orbit splittings at the band edges", "method": {"name": "r²SCAN with spin–orbit coupling", "program": "dft", "known_error": "In our tests on 11 semiconductors with no atom heavier than tellurium, r²SCAN's split-off energies were typically 5% under the measured ones (in Carrier and Wei, arXiv:cond-mat/0403409), while its gaps are usually too narrow, and its spin splittings have had only one test against measurement (Sakano et al., arXiv:1205.3005)."}, "notes": ["The bands, and so the gap, were made self-consistent with spin–orbit coupling, with no atom moved.", "The crystal has an inversion, which with time reversal keeps every level twofold, so no band's spins are split.", "The remaining notes are on the crystal's structure and ground state.", "In a crystal of molecules, the gap in r²SCAN+rVV10 was typically 35 to 45% narrower than by G₀W₀ in our tests."], "values": {"r²SCAN_gap_without_the_coupling_eV": 2.29, "r²SCAN_gap_with_the_coupling_eV": 2.29, "valence_top_at": "Γ", "conduction_bottom_at": "Γ", "valence_spin_splitting_meV": 0, "valence_spin_splitting_coefficient_α_eV_Å": 0, "conduction_spin_splitting_meV": 0, "conduction_spin_splitting_coefficient_α_eV_Å": 0}, "structure": {"cell": {"a": 11.911, "b": 6.892, "c": 12.877, "beta": 114.69}, "sites": [["Sb", "4a", 0, 0, 0], ["O", "8f", 0.0922, 0.4878, 0.3381], ["H", "4e", 0, 0.4864, 0.25], ["H", "8f", 0.0827, 0.4178, 0.3999], ["H", "8f", 0.1157, 0.6209, 0.3651], ["Cl", "8f", 0.1148, 0.2913, 0.5767], ["Cl", "8f", 0.1309, 0.0663, 0.9037], ["Cl", "8f", 0.1356, 0.1792, 0.1605]], "relaxed_in": "r²SCAN+rVV10", "starting_structure": "a measured one from the Crystallography Open Database"}, "ground_state": {"method": "r²SCAN+rVV10", "program": "dft", "energy_above_hull_meV_per_atom": 0, "magnetic_order": "none"}, "notes_on_the_results": {"notes": ["Without the coupling, neither edge is a threefold level that lies clear of the other bands, so no split-off energy is given."]}, "run_times": {"this_property": ["r²SCAN single point (28 atoms, 24 k-points): 14 s on 4 vCPUs (AMD EPYC).", "r²SCAN single point (28 atoms, 96 k-points): 9 s on 16 vCPUs (AMD EPYC).", "r²SCAN single point with band energies (28 atoms, 24 k-points, bands at 54 k-points): 8 s on 16 vCPUs (AMD EPYC).", "r²SCAN single point with band energies (28 atoms, 24 k-points, bands at 5 k-points): 15 s on 4 vCPUs (AMD EPYC).", "r²SCAN+SOC single point with band energies (28 atoms, 24 k-points, with a search for the band edges over many further k-points): 20 s on 16 vCPUs (AMD EPYC).", "Together these used 12 vCPU-minutes."]}}